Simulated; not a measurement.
{"formula": "KYTiO4", "space_group": "Pbcm", "property": "refractive index and optical absorption", "method": {"name": "r²SCAN by independent particles, moved to HSE06's gap, without excitons, local fields, phonons or spin–orbit coupling", "program": "dft", "known_error": "In our tests on 54 crystals with direct gaps over 1.2 eV, it missed the refractive index measured below the gap by 3% on average, while Abbe numbers were about a quarter too high, and absorption near the edge was often only half the measured."}, "notes": ["The onsets share the error of HSE06's gap. In our tests on 35 oxides of early transition metals to which it gave over 4 eV, HSE06's gap was always wider than the measured one, mostly an edge of absorption, by 1.0 eV on average.", "Coordinates of k are in the reciprocal axes of the conventional cell.", "The remaining notes are on the crystal's structure and ground state.", "The gap in r²SCAN is typically 20 to 30% too narrow, by our tests."], "values": {"refractive_index_at_long_wavelengths": 1.96, "electronic_permittivity": 3.86, "refractive_index_at_589_nm": 2.01, "refractive_index_at_589_nm_by_polarisation": {"along a": 2.05, "along b": 2.0, "along c": 1.97}, "birefringence_at_long_wavelengths": 0.081, "birefringence_at_589_nm": 0.08, "abbe_number": 32, "onset_of_direct_absorption_at_1_per_μm_eV": 4.26, "onset_above_band_gap_eV": 0.23, "onset_of_direct_absorption_at_10_per_μm_eV": 5.5, "direct_absorption_at_589_nm_per_μm": 0, "efficiency_of_an_ideal_solar_cell_0.5_μm_thick_by_direct_absorption_percent": 0.0}, "structure": {"cell": {"a": 12.873, "b": 5.46, "c": 5.357}, "sites": [["K", "4d", 0.0951, 0.0223, 0.25], ["Y", "4d", 0.3985, 0.0269, 0.25], ["Ti", "4d", 0.2549, 0.5075, 0.25], ["O", "4c", 0.272, 0.25, 0], ["O", "4c", 0.6995, 0.25, 0], ["O", "4d", 0.1198, 0.5345, 0.25], ["O", "4d", 0.4389, 0.4278, 0.25]], "relaxed_in": "r²SCAN", "starting_structure": "a guess, made by putting other elements into another crystal's structure, and relaxing or resizing it with learned potentials"}, "ground_state": {"method": "r²SCAN", "program": "dft", "energy_above_hull_meV_per_atom": 0, "magnetic_order": "none"}, "notes_on_the_results": {"notes": ["Every transition is moved up by 1.18 eV, which makes the least direct gap 4.03 eV, as in HSE06. That is also its band gap.", "The transition across r²SCAN's least direct gap, at the zone-boundary point k = (0.5, 0, 0), is forbidden or nearly so: its Kane energy 2|p|²/m is under 0.01 eV. The first transition at that point whose mean Kane energy is 1 eV or more lies 0.78 eV higher.", "Some polarisation reaches 1 per μm at 4.20 eV, and at 5.41 eV all of them do, a spread of 1.21 eV. By axis, it is first reached at 5.41 eV along a, 4.24 eV along b and 4.20 eV along c.", "Up to 11 eV, the mean ε₂, smoothed by 0.1 eV, has peaks of 4.4 at 7.3 eV and 4.9 at 9.8 eV."]}, "run_times": {"this_property": ["HSE06 single point with band energies (28 atoms, 36 k-points, bands at 5 k-points): 43 s on 16 vCPUs (Intel Xeon).", "r²SCAN single point with independent-particle optics (28 atoms, 48 k-points, 24-point k-mesh for the optics, 234 bands, k·p interpolation between the k-points): 2.6 min on 4 vCPUs (Intel Xeon).", "r²SCAN single point with independent-particle optics (28 atoms, 48 k-points, 1 k-point for the optics, 84 empty bands): 38 s on 4 vCPUs (Intel Xeon).", "Together these used 25 vCPU-minutes."]}}